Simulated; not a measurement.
{"material": "Fm-3m Al(110) on Fm-3m Fe₃Si(110)", "family": "joints between two conductors", "design": {"substrate": "Fe3Si", "film": "Al", "fit": 1}, "method": "One abrupt interface between two stoichiometric slabs in vacuum, at 0 K, with the film strained to the substrate. Indices are on the axes of each space group's standard setting. Each crystal was relaxed beforehand in r²SCAN+rVV10 in VASP. The learned potential PET-MAD ranked its faces and endings, and with D3 chose the arrangement, and but for magnetic metals and some other magnets set the film's thinning and inner displacements and each slab's far face, which DFT holds as they are. r²SCAN+rVV10 in our DFT code (PAW, 480 eV, dipole correction) relaxed up to 6 Å on each side of the interface, and the same atoms of each slab alone, for up to three pairs of endings. The values are those of the pair with the highest work of separation less the cost of its two cuts, which is the potential's less what the bare slabs gain in DFT.", "check_against_measurements": {"summary": "The works were compared with published values for 30 pairs. The 6 pairs of solid elements, whose values rest on estimated surface energies, were 0.27 J/m² off (root mean square), but the 24 of a metal on a carbide, nitride or boride, mostly measured as liquid drops and then raised by 28% (the median by which the solid metals' calculated surface energies exceed their liquids' measured surface tensions), were 1.3 J/m² too high on average, and their differences hardly beat predicting none (1.15 against 1.26 J/m²). The work functions of 41 faces, nearly all of elements, were 0.31 eV off, and 0.11 eV too low on average. Works between other compounds, and the distance, are unchecked. About a fifth of the library was added after this comparison: most of its magnets, ordered alloys and semimetals, every crystal of over 24 atoms, and those with Pr, Nd or a noble gas.", "properties": {"work of separation": {"bar": "missed, with an error in a change of 1.18 J/m², against a bar of 0.45 and 1.44 for predicting no change", "least_change_taken_as_resolved": "1.45 J/m²"}, "contact potential": {"bar": "missed, with an error in a change of 0.41 eV, against a bar of 0.30 and 0.82 for predicting no change", "least_change_taken_as_resolved": "0.45 eV"}}}, "warnings": ["r²SCAN often makes a magnetic metal's moments too large, as it may Fe₃Si's.", "Nothing tests how far the two crystals would react in time, or whether this interface could be grown. Other faces, endings or oxygen contents can give very different values."], "substrate": {"formula": "Fe3Si", "space_group": "Fm-3m", "lattice_lengths_A": [5.609, 5.609, 5.609], "face": "(110)", "cells_in_the_ending": 1, "outer_planes_before_relaxing": "Fe₃Si, Fe₃Si at 2.0 Å", "on_the_relaxed_bare_face": "each element's outermost atom lies at a depth of 0.0 Å for Fe and 0.1 Å for Si", "bare_work_function_eV": 4.82}, "film": {"formula": "Al", "space_group": "Fm-3m", "lattice_lengths_A": [3.978, 3.978, 3.978], "face": "(110)", "cells_in_the_ending": 1, "outer_planes_before_relaxing": "Al, Al at 1.4 Å, Al at 2.8 Å", "note": "The lattice lengths are the unstrained crystal's, and the bare levels the strained film's.", "bare_work_function_eV": 4.18}, "fit": "2 cells of Al(110) on 1 of Fe₃Si(110), with [001] along [1-10], in 22.2 Å² and 42 atoms; the film is strained by −0.3% and −0.3% in the plane and +0.5% along its normal", "values": {"work_of_separation_J_per_m2": 3.15, "shortest_distance_across_A": 2.44, "contact_potential_eV": -0.64}, "standard_errors": {}, "definitions": {"work_of_separation_J_per_m2": "The energy to part the interface into two relaxed slabs, with the film still strained.", "shortest_distance_across_A": "The shortest distance between an atom of the substrate and one of the film.", "contact_potential_eV": "The film's work function less the substrate's, on the bare faces that join."}, "search": ["the learned potential PET-MAD, with D3's dispersion, relaxed 32 placings, and has a work of separation of 3.55 J/m² for this one", "Fe₃Si ends, before relaxing and in one cell of its face, in Fe₃Si, Fe₃Si at 2.0 Å", "the potential has no spin, and was given Cr in place of Fe", "in the search, magnetic Fe₃Si kept its bulk's structure throughout"], "other_endings": [], "bonding": "shortest distance across 2.44 Å (Al–Fe, the film's atom first); contacts within 1.17 times their covalent radii and 0.7 Å of both atoms' shortest: Al–Fe 27.0 per nm² at 2.44–2.77 Å", "magnetism": ["bulk Fe₃Si is ferromagnetic, with 2.1 to 2.6 µB on Fe and 6.5 µB for each formula unit, which came lowest from 10 collinear starts in VASP's r²SCAN before it was relaxed, by 89 meV for each magnetic atom; longer and non-collinear orders weren't tried, and the real crystal's may differ", "in our DFT code's spheres, which differ from VASP's, its magnetic atoms nearest the interface have 2.0 to 2.9 µB on Fe, against 2.7 to 2.8 µB on Fe at the bare face; inside the slab they have 2.1 to 2.6 µB on Fe", "with spins started as in the bulk, the joined cell has 40.2 µB, and its parts 42.2"], "moments_of_the_structures_atoms_bohr_magnetons": [2.81, 2.66, 2.66, -0.11, 2.64, 2.09, 2.09, -0.09, 2.64, 2.14, 2.14, -0.09, 2.64, 2.16, 2.16, -0.09, 2.67, 2.01, 2.01, -0.09, 2.86, 1.97, 1.97, -0.09, 0.01, -0.0, -0.0, -0.0, 0.0, -0.0, -0.0, 0.01, -0.04, -0.0, -0.0, -0.0, -0.0, -0.0, -0.0, -0.01, 0.01, -0.03], "structure": {"cell_A": [[3.966, 0.0, 0.0], [0.0, 5.609, 0.0], [0.0, 0.0, 38.4]], "symbols": "Fe Fe Fe Si Fe Fe Fe Si Fe Fe Fe Si Fe Fe Fe Si Fe Fe Fe Si Fe Fe Fe Si Al Al Al Al Al Al Al Al Al Al Al Al Al Al Al Al Al Al", "substrate_atoms": 24, "positions_from_the_learned_potential_A": [[1.98, 2.8, 7.62], [0.0, 4.21, 7.62], [0.0, 1.4, 7.62], [1.98, 0.0, 7.62], [0.0, 0.0, 9.6], [1.98, 1.4, 9.6], [1.98, 4.21, 9.6], [0.0, 2.8, 9.6], [1.98, 2.8, 11.59], [0.0, 4.21, 11.59], [0.0, 1.4, 11.59], [1.98, 5.61, 11.59], [0.0, 0.0, 13.57], [1.98, 1.4, 13.57], [1.98, 4.21, 13.57], [0.0, 2.8, 13.57], [1.98, 2.8, 15.55], [0.0, 4.21, 15.55], [0.0, 1.4, 15.55], [1.98, 0.0, 15.55], [0.0, 0.0, 17.54], [1.98, 1.4, 17.54], [1.98, 4.21, 17.54], [0.0, 2.8, 17.54], [1.98, 5.6, 30.78], [3.96, 1.4, 29.45], [1.98, 0.0, 27.98], [3.96, 1.41, 26.6], [1.98, 0.01, 25.16], [3.96, 1.41, 23.74], [1.98, 0.0, 22.36], [3.96, 1.4, 20.93], [1.98, 5.61, 19.6], [1.98, 2.8, 30.78], [3.96, 4.2, 29.45], [1.98, 2.81, 27.98], [3.96, 4.21, 26.6], [1.98, 2.81, 25.16], [3.96, 4.21, 23.75], [1.98, 2.8, 22.36], [3.96, 4.21, 20.94], [1.97, 2.81, 19.61]], "relaxed_positions_A": [[1.98, 2.8, 7.62], [0.0, 4.21, 7.62], [0.0, 1.4, 7.62], [1.98, 0.0, 7.62], [0.0, 0.0, 9.6], [1.98, 1.4, 9.6], [1.98, 4.21, 9.6], [0.0, 2.8, 9.6], [1.98, 2.8, 11.59], [0.0, 4.21, 11.59], [0.0, 1.4, 11.59], [1.98, 5.61, 11.59], [-0.0, 0.0, 13.56], [1.98, 1.4, 13.57], [1.98, 4.21, 13.57], [-0.0, 2.8, 13.59], [1.98, 2.81, 15.52], [-0.0, 4.24, 15.55], [-0.0, 1.37, 15.55], [1.98, 0.0, 15.6], [-0.0, 0.0, 17.58], [1.98, 1.47, 17.56], [1.98, 4.14, 17.56], [-0.0, 2.81, 17.4], [1.98, 5.6, 30.85], [3.96, 1.39, 29.52], [1.98, -0.0, 28.05], [3.96, 1.4, 26.67], [1.98, 0.0, 25.23], [3.96, 1.4, 23.76], [1.98, 0.0, 22.34], [3.96, 1.4, 20.91], [1.98, 5.61, 19.52], [1.98, 2.79, 30.85], [3.96, 4.2, 29.52], [1.98, 2.8, 28.05], [3.96, 4.21, 26.67], [1.98, 2.81, 25.23], [3.96, 4.21, 23.76], [1.98, 2.81, 22.37], [3.96, 4.22, 20.91], [1.98, 2.81, 19.6]], "largest_force_eV_per_A": 0.026}, "run_times": ["structure search with the learned potential PET-MAD and D3 (42 atoms): 127 s on 16 vCPUs (Intel Xeon).", "r²SCAN+rVV10 relaxation of a slab in our DFT code, 3 runs (18 to 42 atoms): 29 to 120 s each on 16 vCPUs (AMD EPYC).", "r²SCAN+rVV10 single point of a slab in our DFT code, 3 runs (18 to 42 atoms): 6 to 182 s each on 16 vCPUs (AMD EPYC)."]}